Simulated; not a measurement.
{"title": "A matched pair for the selective deposition of HfO₂: HfCp(NMe₂)₃, with hexyne as the inhibitor, on Cu(111) and on HfO₂", "precursor": "HfCp(NMe₂)₃ [(cyclopentadienyl)tris(dimethylamido)hafnium]", "inhibitor": "hexyne [3-hexyne]", "co-reactant": "H₂O [water]", "series": ["Selective deposition: each precursor, after hexyne [3-hexyne], on two surfaces. The first is bare Cu(111), and the second is amorphous HfO₂ with 6.7 OH per nm²", "Selective deposition: HfCp(NMe₂)₃ [(cyclopentadienyl)tris(dimethylamido)hafnium], after each inhibitor, on two surfaces. The first is bare Cu(111), and the second is amorphous HfO₂ with 6.7 OH per nm²"], "method": "Plane-wave PAW DFT, on periodic slabs. Learned potentials quenched any glass and proposed the poses and paths, and r²SCAN+rVV10 refined the lowest, so it gives the structures, bond lengths and charges. The other functionals' energies are single points on those structures, with hybrids only where the slab has a gap. A lower pose or path may exist, and only a few sorts of first reaction were searched. On a layer those were up to three sorts at what is left of the surface, and one attack on the inhibitor.", "known_errors": "Such calculations failed our test of whether they predict a measured selectivity. A kinetic rule, which we fixed beforehand, turned their energies into a call of growth on one surface, on the other, or with no selectivity. It was right for 22 of 50 published cases (44%), where always saying “no selectivity” is right for 25. Of the 25 selective cases it got 6 and had 3 backwards, and it called 9 of the other 25 selective. Where all the functionals agreed it was right for 19 of 38. On 24 further cases it got 11, as does that same guess. This tests the slabs, the energies and that rule together, and says nothing of any one energy's accuracy. The simpler comparisons of rates that are given here weren't tested themselves, and neither they nor the methods' agreement should be read as a forecast of whether or where a film grows. Each surface is one small, ideal patch, which is taken to stay as it is. A rate is that of the most reactive site that was found, however scarce, so a face with few such sites can seem as reactive as one with many. Steps, grain boundaries, dirt, later reactions, the precursor's decomposition in the gas and the growth of nuclei are left out, so a ratio of first steps' rates isn't a film's selectivity. This method's transition states missed our check against measurements: r²SCAN+rVV10 put 18 of 19, mostly of small molecules on silicon and metals, lower against the gas than experiments do, and was off by 0.38 eV on average (76% of their mean size, or 3.7 decades in a rate at 250 °C), and rev-vdW-DF2 by 0.30 eV (59%). A second check judged r²SCAN+rVV10's mean errors by pass marks that we fixed beforehand. Its measurements are mostly of small molecules, and its desorptions mostly of weakly bound ones, near 200 K. The 55 free-energy barriers to desorption from metals were 22% off, mostly too high, which passes, but is no better than guessing one value for all (rev-vdW-DF2 was 30% off, mostly too low, and misses). Without Au and Ag r²SCAN+rVV10's error is 32%, which would miss. The 31 on bare oxides and graphite were 18% off, which passes (rev-vdW-DF2 was 29% off, and misses). The 20 prefactors of desorption were 1.5 decades off, mostly too high, which only just passes, but is no better than guessing one value for all. The 16 free-energy barriers to a first reaction on metals were 26% off, mostly too low, which misses (rev-vdW-DF2 was 26% off, mostly too low, and misses). The 14 free-energy barriers to a layer's decomposition on metals were 51% off, mostly too high, which misses, and is no better than guessing one value for all (rev-vdW-DF2 was 50% off, and misses). The worst was four times too high, in a perfect layer that left its fragments no free site, and 3 more layers gave no value. The 10 chances that a precursor reacts at a collision were 4.2 decades off, too high in 8, which misses, and is no better than guessing one value for all (rev-vdW-DF2 was 4.0 decades off, too high in 8, and misses). About half of those references are our estimates from the dose that saturates a face, whereas the calculation is for its best site. The 12 chances that H₂ or CH₄ reacts at a collision with a metal were 1.6 decades off, too high in 12, which passes (rev-vdW-DF2 was 1.0 decades off, too high in 10, and passes). The 43 full layers' densities were 27% off, which misses. On metals the outcome was right for 42 of 43 molecules that react on heating, and 18 of 27 that leave whole, which misses. Another 5 of its slowest cases hadn't ended. No rate was checked for a precursor of Mo, Ru or Hf, on a native oxide, or for any precursor on a layer.", "definitions": "Energies are electronic ones, in eV, with no zero-point term. A binding energy, a top and a reaction energy count from the surface and the molecule apart, and are negative where they lie lower. A reaction's top is its highest saddle, or what stands in for one, and its products may lie higher still. Its barrier is that top above the whole molecule's bound state, as it's given. No barrier was searched between that state and the gas or a path's start, so the desorption barrier is taken as the binding's size. A reaction's values are those of the site where its path was followed, and its product may lie lower at another. A table of the fastest reaction's rates takes each method's own fastest at each temperature. But on a layer each reaction's way in from the gas was followed too, and gives the top where it's the harder step. A layer's loss counts from the intact layer, with any co-reactant apart. It's that of one of the better-held molecules, so a weaker one may go sooner, and the last ones later. A method that has no value for it is given r²SCAN+rVV10's in the fates. Those and the uptakes are a freshly dosed layer's, before any co-reactant. A star marks what is bound to the surface, and ·H a molecule or ligand that has taken up a hydrogen.", "rates": {"about": "Rates are by transition-state theory, from each named method's energies on r²SCAN+rVV10's structures, with a value for each temperature. The spread is the range of the methods' logarithms. rev-vdW-DF2 and optB88-vdW are close kin, so their agreement shows little. Gases are ideal, with their translation, rigid rotation, symmetry number and spin. Calculated vibrations are r²SCAN+rVV10's harmonic ones, of the whole molecule and of the surface's light atoms that it engages. A small imaginary one counts as real, and any under 50 cm⁻¹ is raised to that. Estimated vibrations come from a rule of ours, which turns a gas's rigid motions into soft vibrations and is fitted to calculated ones, so their prefactors are only typical ones. On 919 calculated states, most of them outside that fit, it misses the free energy's thermal part by 12% on average (about 13-fold in a rate at 280 °C), and by far more with bulky ligands, so it's shifted to match a like calculated state where there is one. For a bulky precursor that is bonded or reacting on an insulator's layer, that shift instead comes from fits of ours to how tightly its structure is held, made on about 4,000 calculated states. With each face left out in turn, they miss those states' thermal part by 5% on average (about threefold in a rate at 250 °C). They're less sure in the most crowded states, and at a top that is no saddle. On a conductor's layer the same fits are used, and are less sure, since they were made on insulators. They're corrected there by half of their mean miss on the clean face, for that precursor or else for others. Every site is taken to cover 0.2 nm², to match the calculated one, to ignore its neighbours and to trap each molecule that strikes it while it's empty. Desorption follows from that by detailed balance. “At once” marks a constant over kT/h, about 10¹³ s⁻¹, where this theory fails and no spread is given. A reaction's rate is how fast an unreacted site is converted for good, if that were its only reaction. A product can fall back until its by-product leaves, or until a further step uses it up, which is assumed to take a second. Only the time that a site spends unreacted is counted, so a rate can exceed that step's. A layer's group that leaves as a molecule counts as lost only once it's in the gas. An H atom that splits off an arriving molecule on a metal is assumed not to return. The rate includes the wait for a molecule, so it can't exceed the collisions, and methods that all reach that limit may still differ on the barrier. Tunnelling, other conformers and a weakly bound molecule's free gliding are left out, so the spread isn't the whole error. These are single steps on an ideal face, and not rates of growth.", "celsius": [150, 250, 350], "pressures_Pa": {"precursor": 10, "inhibitor": 100, "co-reactant": 100}}, "surfaces": {"Cu(111)": {"is": "bare Cu(111)", "work_function_eV": {"r²SCAN+rVV10": 4.93}}, "HfO₂": {"is": "amorphous HfO₂ with 6.7 OH per nm²", "note": "This is one patch of 1.2 nm² of one glass, whose sites differ from each other and from other patches'.", "slab's_band_edges_from_the_vacuum_eV": {"r²SCAN+rVV10": {"highest_filled": -5.69, "lowest_empty": -1.4}, "HSE06-D3(BJ)": {"highest_filled": -6.39, "lowest_empty": -1.07}}}}, "precursor_on_the_clean_surfaces": {"Cu(111)": {"cell": "0.88 nm², 64 atoms before the gas, 4×4 k-points and 510 eV", "doubts": ["Some of these results are doubtful; see the notes after them."], "whole_molecule": {"held_by": "3 bonds between its N and the face's Cu and 3 bonds between its Hf and the face's Cu", "shortest_distances_Å": {"its N to the face's Cu": 2.24, "its Hf to the face's Cu": 3.09}, "its_most_stretched_bond": "Hf–N, by 4%", "bader_charge_of_the_bound_molecule_e": 0.0, "binding_energy_eV": {"r²SCAN+rVV10": -1.37, "rev-vdW-DF2": -0.8, "optB88-vdW": -1.01, "spread": "0.57 eV (42%)"}, "vibrations": "calculated", "desorption": {"log10_prefactor_per_second_at_250_C": 21.4, "log10_rate_constant_per_second": {"r²SCAN+rVV10": [5.9, 8.9, 10.8], "rev-vdW-DF2": [12.6, "at once", "at once"], "optB88-vdW": [10.1, 12.3, "at once"], "spread": [6.7, null, null]}}}, "fastest_reaction_by_r²SCAN+rVV10_at_250_C": {"equation": "HfCp(NMe₂)₃ → C₁₁H₂₂HfN₃* + H*, by C–H scission", "doubts": ["Some of these results are doubtful; see the notes after them."], "sort": "scission of one of its C–H bonds", "lengths_at_its_top_Å": {"C–H, parting": 1.83}, "bader_charge_of_the_gas's_atoms_at_its_end_e": 0.03, "barrier_eV": {"r²SCAN+rVV10": 0.72, "rev-vdW-DF2": 0.46, "optB88-vdW": 0.47, "spread": "0.26 eV (36%)"}, "reaction_energy_eV": {"r²SCAN+rVV10": -0.87, "rev-vdW-DF2": -0.5, "optB88-vdW": -0.7, "spread": "0.37 eV (43%)"}, "vibrations": "calculated", "log10_prefactor_per_second_at_250_C": 15.0, "notes_on_the_results": {"doubts": ["By r²SCAN+rVV10 at 250 °C its H could return within a second, so its rate holds only if that H is carried off."]}}, "other_reactions": [{"equation": "HfCp(NMe₂)₃ → Hf(C₅H₅)(NMe₂)₂* + NMe₂*", "doubts": ["Some of these results are doubtful; see the notes after them."], "r²SCAN+rVV10": {"reaction_energy_eV": -1.3}, "notes_on_the_results": {"doubts": ["At 250 °C its product mostly falls back.", "On its path the molecule comes near its periodic image, so the values include that contact."]}}, {"equation": "HfCp(NMe₂)₃ → Hf(NMe₂)₃* + C₅H₅*", "doubts": ["Some of these results are doubtful; see the notes after them."], "r²SCAN+rVV10": {"reaction_energy_eV": -1.75}, "notes_on_the_results": {"doubts": ["Another proposed path, which might be lower, came to nothing in DFT.", "On its path the molecule comes near its periodic image, so the values include that contact.", "Its reaction energy is that of a lower form of the product, to which no way was calculated."]}}], "notes_on_the_results": {"doubts": ["The bound molecule comes within 2.3 Å of its periodic image, so its energy includes that contact."]}}, "HfO₂": {"cell": "1.19 nm², 105 atoms before the gas, 1×1 k-points and 540 eV", "doubts": ["Some of these results are doubtful; see the notes after them."], "whole_molecule": {"held_by": "1 bond between its Hf and the face's O, 1 bond between its N and the face's Hf and 1 hydrogen bond between its N and the face's H", "shortest_distances_Å": {"its Hf to the face's O": 2.12, "its N to the face's Hf": 2.43, "its N to the face's H": 1.7}, "its_most_stretched_bond": "Hf–N, by 14%", "bader_charge_of_the_bound_molecule_e": 0.07, "binding_energy_eV": {"r²SCAN+rVV10": -1.75, "rev-vdW-DF2": -1.42, "optB88-vdW": -1.76, "HSE06-D3(BJ)": -1.78, "ωB97M-V": -1.88, "spread": "0.46 eV (26%)"}, "vibrations": "calculated"}, "fastest_reaction_by_r²SCAN+rVV10_at_250_C": {"equation": "O–H* + HfCp(NMe₂)₃ → O–Hf(C₅H₅)(NMe₂)₂* + HNMe₂", "doubts": ["Some of these results are doubtful; see the notes after them."], "sort": "exchange of its NMe₂ with the face's O–H", "lengths_at_its_top_Å": {"O–H, parting": 1.12, "H–N, forming": 1.45, "Hf–O, forming": 2.11}, "barrier_eV": {"r²SCAN+rVV10": 0.02, "rev-vdW-DF2": 0.02, "optB88-vdW": 0.02, "HSE06-D3(BJ)": 0.04, "ωB97M-V": 0.07, "spread": "0.05 eV"}, "reaction_energy_with_the_by_product_in_the_gas_eV": {"r²SCAN+rVV10": -1.68, "rev-vdW-DF2": -1.4, "optB88-vdW": -1.63, "HSE06-D3(BJ)": -1.87, "ωB97M-V": -1.83, "spread": "0.47 eV (28%)"}, "the_same_with_the_product_settled_to_a_lower_form_which_the_rates_do_not_use_eV": {"r²SCAN+rVV10": -1.89, "rev-vdW-DF2": -1.62, "optB88-vdW": -1.85, "HSE06-D3(BJ)": -2.09, "ωB97M-V": -2.02, "spread": "0.47 eV (25%)"}, "desorption_barrier_of_the_by_product_eV": {"r²SCAN+rVV10": 0.79, "rev-vdW-DF2": 0.63, "optB88-vdW": 0.79, "HSE06-D3(BJ)": 0.6, "ωB97M-V": 0.87, "spread": "0.27 eV (34%)"}, "vibrations": "calculated", "log10_prefactor_per_second_at_250_C": 12.5, "notes_on_the_results": {"doubts": ["Another proposed path, which might be lower, came to nothing in DFT."]}}, "other_reactions": [{"equation": "HfCp(NMe₂)₃ → Hf(C₅H₅)(NMe₂)₂* + NMe₂*", "doubts": ["Some of these results are doubtful; see the notes after them."], "r²SCAN+rVV10": {"reaction_energy_eV": -1.46}, "notes_on_the_results": {"doubts": ["No barrier was found.", "At 250 °C its product mostly falls back.", "Its path starts from a shallow minimum 1.08 eV above the bound molecule in r²SCAN+rVV10, so a molecule that has settled needs at least that much.", "On its path the molecule comes near its periodic image, so the values include that contact.", "Its reaction energy is that of a lower form of the product, to which no way was calculated."]}}, {"equation": "O–H* + HfCp(NMe₂)₃ → O–Hf(NMe₂)₃* + CpH", "doubts": ["Some of these results are doubtful; see the notes after them."], "r²SCAN+rVV10": {"reaction_energy_with_the_by_product_in_the_gas_eV": -0.36, "the_same_with_the_product_settled_to_a_lower_form_which_the_rates_do_not_use_eV": -1.19}, "notes_on_the_results": {"doubts": ["On its path the molecule comes near its periodic image, so the values include that contact."]}}], "notes_on_the_results": {"doubts": ["The face has rearranged under the bound molecule, in that 1 of its Hf–O bonds parted. The binding includes that, and no barrier to it was searched for."]}}}, "inhibitor_on_the_clean_surfaces": {"Cu(111)": {"cell": "0.88 nm², 64 atoms before the gas, 4×4 k-points and 510 eV", "whole_molecule": {"held_by": "6 bonds between its C and the face's Cu", "shortest_distances_Å": {"its C to the face's Cu": 2.06}, "its_most_stretched_bond": "C–C, by 14%", "bader_charge_of_the_bound_molecule_e": -0.64, "binding_energy_eV": {"r²SCAN+rVV10": -1.9, "rev-vdW-DF2": -1.41, "optB88-vdW": -1.36, "spread": "0.54 eV (28%)"}, "vibrations": "calculated", "desorption": {"log10_prefactor_per_second_at_250_C": 18.7, "log10_rate_constant_per_second": {"r²SCAN+rVV10": [-3.5, 0.7, 3.6], "rev-vdW-DF2": [2.3, 5.4, 7.5], "optB88-vdW": [3.0, 6.0, 8.0], "spread": [6.5, 5.3, 4.4]}}}, "fastest_reaction_by_r²SCAN+rVV10_at_250_C": {"equation": "hexyne → C₆H₉* + H*, by C–H scission", "doubts": ["Some of these results are doubtful; see the notes after them."], "sort": "scission of one of its C–H bonds", "lengths_at_its_top_Å": {"C–H, parting": 1.68}, "bader_charge_of_the_gas's_atoms_at_its_end_e": -0.85, "barrier_eV": {"r²SCAN+rVV10": 1.2, "rev-vdW-DF2": 1.21, "optB88-vdW": 1.3, "spread": "0.10 eV (8%)"}, "top_eV": {"r²SCAN+rVV10": -0.71, "rev-vdW-DF2": -0.2, "optB88-vdW": -0.06, "spread": "0.65 eV (92%)"}, "reaction_energy_eV": {"r²SCAN+rVV10": -1.31, "rev-vdW-DF2": -0.74, "optB88-vdW": -0.63, "spread": "0.68 eV (52%)"}, "vibrations": "calculated", "log10_prefactor_per_second_at_250_C": 13.7, "notes_on_the_results": {"doubts": ["By r²SCAN+rVV10 at 250 °C its H could return within a second, so its rate holds only if that H is carried off.", "Its reaction energy is that of a lower form of the product, to which no way was calculated."]}}, "log10_rate_of_the_fastest_reaction_per_site_per_second": {"r²SCAN+rVV10": [1.2, 3.6, 5.0], "rev-vdW-DF2": [1.0, 3.1, 2.9], "optB88-vdW": [0.0, 1.9, 1.7], "spread": [1.2, 1.7, 3.3]}}, "HfO₂": {"cell": "1.19 nm², 105 atoms before the gas, 1×1 k-points and 540 eV", "whole_molecule": {"held_by": "no bond or hydrogen bond, going by distances", "shortest_distances_Å": {"its C to the face's Hf": 2.91}, "bader_charge_of_the_bound_molecule_e": 0.02, "binding_energy_eV": {"r²SCAN+rVV10": -0.95, "rev-vdW-DF2": -0.77, "optB88-vdW": -1.01, "HSE06-D3(BJ)": -1.05, "ωB97M-V": -1.04, "spread": "0.28 eV (29%)"}, "vibrations": "calculated", "desorption": {"log10_prefactor_per_second_at_250_C": 17.0, "log10_rate_constant_per_second": {"r²SCAN+rVV10": [6.9, 8.8, 10.1], "rev-vdW-DF2": [9.0, 10.6, 11.6], "optB88-vdW": [6.2, 8.3, 9.6], "HSE06-D3(BJ)": [5.7, 7.9, 9.3], "ωB97M-V": [5.9, 8.0, 9.4], "spread": [3.3, 2.7, 2.3]}}}, "fastest_reaction_by_r²SCAN+rVV10_at_250_C": {"equation": "O–H* + hexyne → O–(hexyne·H)*", "doubts": ["Some of these results are doubtful; see the notes after them."], "sort": "addition of the face's O–H across its C≡C bond", "lengths_at_its_top_Å": {"O–H, parting": 0.99, "O–H, forming": 1.73, "O–C, forming": 2.08}, "bader_charge_of_the_gas's_atoms_at_its_end_e": 0.55, "barrier_eV": {"r²SCAN+rVV10": 1.72, "rev-vdW-DF2": 1.65, "optB88-vdW": 1.7, "HSE06-D3(BJ)": 1.89, "ωB97M-V": 1.97, "spread": "0.32 eV (19%)"}, "top_eV": {"r²SCAN+rVV10": 0.77, "rev-vdW-DF2": 0.88, "optB88-vdW": 0.69, "HSE06-D3(BJ)": 0.84, "ωB97M-V": 0.93, "spread": "0.24 eV (31%)"}, "reaction_energy_eV": {"r²SCAN+rVV10": -1.93, "rev-vdW-DF2": -1.78, "optB88-vdW": -1.92, "HSE06-D3(BJ)": -2.05, "ωB97M-V": -1.83, "spread": "0.27 eV (14%)"}, "vibrations": "calculated", "log10_prefactor_per_second_at_250_C": 10.8, "notes_on_the_results": {"doubts": ["Its top is that of an earlier step, on the one way that DFT traced back from its path's start, and another way might be lower."]}}, "log10_rate_of_the_fastest_reaction_per_site_per_second": {"r²SCAN+rVV10": [-10.8, -8.9, -7.6], "rev-vdW-DF2": [-12.0, -9.9, -8.5], "optB88-vdW": [-9.8, -8.1, -6.9], "HSE06-D3(BJ)": [-11.8, -9.6, -8.2], "ωB97M-V": [-12.8, -10.4, -8.9], "spread": [3.0, 2.3, 2.0]}}}, "inhibitor_layers": {"Cu(111)": {"form": "a layer of C₆H₉ from hexyne, held by C–Cu bonds (hexyne → C₆H₉* + ½ H₂)", "molecules_in_the_cell": 4, "molecules_per_nm2": 2.7, "height_Å": 4.5, "bonds_to_the_face": {"C–Cu": {"for_each_molecule": 7.0, "mean_Å": 2.12}}, "share_of_the_face_hidden_from_above": 0.88, "widest_opening_from_above_Å": 2.2, "widest_opening_with_one_missing_Å": 3.4, "energy_of_adding_the_first_eV": {"r²SCAN+rVV10": -0.95, "rev-vdW-DF2": -0.55, "optB88-vdW": -0.5, "spread": "0.45 eV (47%)"}, "loss_by_H₂O": {"equation": "C₆H₉* + H₂O → hexyne + OH*", "doubts": ["Some of these results are doubtful; see the notes after them."], "top_eV": {"r²SCAN+rVV10": 0.21, "rev-vdW-DF2": 0.33, "optB88-vdW": 0.29, "spread": "0.12 eV (57%)"}, "reaction_energy_with_the_by_product_in_the_gas_eV": {"r²SCAN+rVV10": 0.67, "rev-vdW-DF2": 0.56, "optB88-vdW": 0.51, "spread": "0.16 eV (24%)"}, "vibrations": "calculated", "log10_rate_per_molecule_per_second": {"r²SCAN+rVV10": [-1.1, -0.1, 0.2], "rev-vdW-DF2": [-1.7, -1.1, -0.7], "optB88-vdW": [-1.3, -0.7, -0.4], "spread": [0.6, 1.0, 0.9]}, "notes_on_the_results": {"doubts": ["A stretch of its way has no located saddle, and a higher one may lie there.", "The layer is crowded, in that its weakest molecule gains 0.4 eV less than a lone one in r²SCAN+rVV10. Any one molecule's loss can relieve that, so a fast loss may only thin the layer."]}}}, "HfO₂": {"no_layer": "No layer was built, since by r²SCAN+rVV10 the whole molecule leaves within a second even at 100 °C, and no reaction that was found would leave a lasting product within an hour at 1 kPa and up to 400 °C."}}, "precursor_on_a_full_layer": {"Cu(111)": {"note": "These take the layer as given, though r²SCAN+rVV10 doesn't show it to stay at 150 °C.", "cell": "1.48 nm², with 168 atoms in the slab and its layer, 2×2 k-points and a cutoff of 510 eV", "doubts": ["Some of these results are doubtful; see the notes after them."], "not_searched": ["No attack on the inhibitor was searched, since none of the usual sorts suits it and this precursor.", "The clean face's reaction HfCp(NMe₂)₃ → Hf(NMe₂)₃* + C₅H₅* wasn't searched here."], "whole_molecule": {"held_by": "no bond or hydrogen bond, going by distances", "shortest_distances_Å": {"its H to an inhibitor's H": 2.08}, "height_of_its_Hf_above_the_undisturbed_layer's_highest_heavy_atom_Å": 2.5, "bader_charge_of_the_bound_molecule_e": 0.0, "binding_energy_eV": {"r²SCAN+rVV10": -0.85, "rev-vdW-DF2": -0.72, "optB88-vdW": -1.08, "spread": "0.36 eV (42%)"}, "vibrations": "estimated", "desorption": {"log10_prefactor_per_second_at_250_C": 19.1, "log10_rate_constant_per_second": {"r²SCAN+rVV10": [10.3, 12.0, "at once"], "rev-vdW-DF2": [11.8, "at once", "at once"], "optB88-vdW": [7.6, 9.8, 11.3], "spread": [4.2, null, null]}}}, "fastest_reaction_by_r²SCAN+rVV10_at_250_C": {"equation": "HfCp(NMe₂)₃ → C₁₁H₂₂HfN₃* + H*, by C–H scission", "doubts": ["Some of these results are doubtful; see the notes after them."], "sort": "scission of one of its C–H bonds", "lengths_at_its_top_Å": {"C–H, parting": 2.12}, "barrier_eV": {"r²SCAN+rVV10": 1.72, "rev-vdW-DF2": 1.76, "optB88-vdW": 1.82, "spread": "0.10 eV (6%)"}, "top_eV": {"r²SCAN+rVV10": 0.87, "rev-vdW-DF2": 1.04, "optB88-vdW": 0.74, "spread": "0.30 eV (34%)"}, "reaction_energy_eV": {"r²SCAN+rVV10": 0.6, "rev-vdW-DF2": 0.79, "optB88-vdW": 0.51, "spread": "0.28 eV (47%)"}, "vibrations": "estimated", "log10_prefactor_per_second_at_250_C": 12.1, "notes_on_the_results": {"doubts": ["By r²SCAN+rVV10 at 250 °C its H could return within a second, so its rate holds only if that H is carried off.", "Its saddle wasn't followed down to the reactants and the products.", "Its product has a HfC₁₁H₂₂N₃ with no bond to the face or the layer. Whether that would stay wasn't calculated.", "The search moved inhibitors by up to 2.0 Å across the face, and the energies include that. No barrier to those moves was calculated, so the layer may block more than this shows."]}}, "log10_rate_of_the_fastest_reaction_per_site_per_second": {"r²SCAN+rVV10": [-13.0, -11.1, -9.8], "rev-vdW-DF2": [-15.0, -12.8, -11.2], "optB88-vdW": [-11.4, -9.9, -8.8], "spread": [3.6, 2.9, 2.4]}, "notes_on_the_results": {"doubts": ["The search moved inhibitors by up to 2.4 Å across the face, and the energies include that. No barrier to those moves was calculated, so the layer may block more than this shows."]}}}, "precursor_on_a_layer_with_one_molecule_missing": {"Cu(111)": {"note": "These take the layer as given, though r²SCAN+rVV10 doesn't show it to stay at 150 °C.", "cell": "1.48 nm², with 153 atoms in the slab and its layer, 2×2 k-points and a cutoff of 510 eV", "not_searched": ["No attack on the inhibitor was searched, since none of the usual sorts suits it and this precursor.", "The clean face's reaction HfCp(NMe₂)₃ → Hf(NMe₂)₃* + C₅H₅* wasn't searched here."], "whole_molecule": {"held_by": "no bond or hydrogen bond, going by distances", "shortest_distances_Å": {"its H to the face's Cu": 2.81}, "height_of_its_Hf_above_the_undisturbed_layer's_highest_heavy_atom_Å": 2.1, "bader_charge_of_the_bound_molecule_e": -0.02, "binding_energy_eV": {"r²SCAN+rVV10": -1.0, "rev-vdW-DF2": -0.84, "optB88-vdW": -1.18, "spread": "0.34 eV (34%)"}, "vibrations": "estimated", "desorption": {"log10_prefactor_per_second_at_250_C": 19.1, "log10_rate_constant_per_second": {"r²SCAN+rVV10": [8.6, 10.6, 11.9], "rev-vdW-DF2": [10.4, 12.1, "at once"], "optB88-vdW": [6.4, 8.8, 10.5], "spread": [4.0, 3.3, null]}}}, "fastest_reaction_by_r²SCAN+rVV10_at_250_C": {"equation": "HfCp(NMe₂)₃ → C₁₁H₂₂HfN₃* + H*, by C–H scission", "doubts": ["Some of these results are doubtful; see the notes after them."], "sort": "scission of one of its C–H bonds", "lengths_at_its_top_Å": {"C–H, parting": 1.93}, "barrier_eV": {"r²SCAN+rVV10": 1.08, "rev-vdW-DF2": 1.12, "optB88-vdW": 1.19, "spread": "0.11 eV (10%)"}, "top_eV": {"r²SCAN+rVV10": 0.08, "rev-vdW-DF2": 0.28, "optB88-vdW": 0.01, "spread": "0.27 eV"}, "reaction_energy_eV": {"r²SCAN+rVV10": -0.35, "rev-vdW-DF2": 0.1, "optB88-vdW": -0.19, "spread": "0.45 eV (129%)"}, "vibrations": "estimated", "log10_prefactor_per_second_at_250_C": 12.5, "notes_on_the_results": {"doubts": ["By r²SCAN+rVV10 at 250 °C its H could return within a second, so its rate holds only if that H is carried off.", "Its saddle wasn't followed down to the reactants and the products.", "The search moved inhibitors by up to 2.3 Å across the face, and the energies include that. No barrier to those moves was calculated, so the layer may block more than this shows."]}}, "log10_rate_of_the_fastest_reaction_per_site_per_second": {"r²SCAN+rVV10": [-3.4, -3.3, -3.2], "rev-vdW-DF2": [-5.7, -5.2, -4.8], "optB88-vdW": [-2.5, -2.6, -2.6], "spread": [3.2, 2.6, 2.2]}, "other_reactions": [{"equation": "HfCp(NMe₂)₃ → Hf(C₅H₅)(NMe₂)₂* + NMe₂*", "doubts": ["Some of these results are doubtful; see the notes after them."], "r²SCAN+rVV10": {"reaction_energy_eV": 0.46}, "notes_on_the_results": {"doubts": ["At 250 °C its product mostly falls back.", "Its saddle wasn't followed down to the reactants and the products.", "The search moved inhibitors by up to 3.6 Å across the face, and the energies include that. No barrier to those moves was calculated, so the layer may block more than this shows."]}}]}}, "comparison": {"about": "These are calculated steps on ideal slabs, and no forecast of whether or where a film grows, even where the methods agree. A rule that we built on such steps called 22 of 50 published cases of selective deposition rightly (44%), where always saying “no selectivity” gets 25. What follows comes from the same states as the rates above. The precursor's uptake is how often an empty site gains it for at least a second. Where the bound molecule stays that long, every collision is assumed to count, less any that a calculated saddle before that state turns back. Otherwise it's the collisions times the chance of its likeliest reaction that leaves its central atom there. It has a range where a product can fall back or carry that atom off, or where the whole molecule, if it ignored its neighbours, would fill most sites but leaves within a second, as the further step that uses that state up takes a second or no time. Where r²SCAN+rVV10 has a by-product leave within that second, its calculated exit is the further step, and gives no range. By our own criterion the inhibitor stays where a lone molecule takes the layer's form within 100 s at 100 Pa, and then can't return to the gas within a second. A form that loses an H to a metal, or an acidic one to a bare metallic nitride's N or a metal's adsorbed O (whose hop to the metal is assumed), stays instead unless it's over 0.2 eV uphill in free energy, with that H adsorbed or gone as H₂ at 0.1 Pa, and always where we lack the H's energy. The layer is then taken to be complete, unless heat removes one of its molecules, or takes one over the top of a scission on a metal (other than a β hydrogen's), within a second, which may only thin it, and the precursor then has no rate. Nor has it where a form that wouldn't last crosses such a top, or loses one of two fragments other than H, sooner than it returns to the gas. Otherwise, where no form stays the surface is taken to be clean, though a few molecules may still break there, and where only another form does, whose layer wasn't calculated, the precursor has no rate. A layer is full by our own cut-off on what a further molecule gains, and a missing molecule's site is as it was before the inhibitor came. Further bonds, cross-links and reactions of a molecule's leftover ligands are left out, and only a few sorts of loss were searched. A form that has given off a by-product is assumed not to return, though on a hydroxylated oxide it might, by taking a neighbouring OH's proton.", "the_inhibitor's_fate": {"Cu(111)": {"note": "These leave out its decomposition, which has no calculated rate.", "r²SCAN+rVV10": ["stays in another form", "stays unless it decomposes", "stays unless it decomposes"], "rev-vdW-DF2": ["stays but may not fill its layer", "stays but may not fill its layer", "stays only if its by-product can't return"], "optB88-vdW": ["stays but may not fill its layer", "stays only if its by-product can't return", "stays only if its by-product can't return"]}, "HfO₂": {"r²SCAN+rVV10": ["reacts too slowly to stay", "reacts too slowly to stay", "reacts too slowly to stay"], "rev-vdW-DF2": ["reacts too slowly to stay", "reacts too slowly to stay", "reacts too slowly to stay"], "optB88-vdW": ["reacts too slowly to stay", "reacts too slowly to stay", "reacts too slowly to stay"], "HSE06-D3(BJ)": ["reacts too slowly to stay", "reacts too slowly to stay", "reacts too slowly to stay"], "ωB97M-V": ["reacts too slowly to stay", "reacts too slowly to stay", "reacts too slowly to stay"]}}, "log10_of_the_precursor's_uptake_on_Cu(111)_over_that_on_HfO₂": {"without the inhibitor": {"r²SCAN+rVV10": [0.0, -0.1, -0.8], "rev-vdW-DF2": [-1.6, -2.5, -2.8], "optB88-vdW": [-0.1, -0.8, -1.6], "spread": [1.6, 2.4, 2.0]}}, "at_250_C": {"the inhibitor": "By r²SCAN+rVV10, on Cu(111) the inhibitor stays unless it decomposes, and on HfO₂ it reacts too slowly to stay. On Cu(111) the layer's form lasts only if the H that it loses is carried off. On Cu(111) H₂O removes a better-held molecule of the layer in very roughly 10^0 s (C₆H₉* + H₂O → hexyne + OH*, +0.7 eV), which may only thin it, as it's crowded. What that leaves can differ from the calculated gap. On Cu(111) no rate is given for the layer's loss by heat.", "without the inhibitor": "By r²SCAN+rVV10, on Cu(111) the precursor is taken up by reacting (HfCp(NMe₂)₃ → C₁₁H₂₂HfN₃* + H*, by C–H scission), at about 10^4 s⁻¹. On Cu(111) that holds only if the H that it loses doesn't return, which is unlikely unless it reacts further, as the step is uphill in free energy even with that H gone as H₂. On HfO₂ the precursor is taken up by reacting (O–H* + HfCp(NMe₂)₃ → O–Hf(C₅H₅)(NMe₂)₂* + HNMe₂), at about 10^4 s⁻¹. Its calculated uptake is within tenfold on the two by r²SCAN+rVV10 and optB88-vdW, but at least tenfold faster on HfO₂ by rev-vdW-DF2. It's over 1 s⁻¹ on both by all 3 methods."}}, "run_times": {"about": "Measured hours of all the calculations that this pair draws on, most of which other records share. A card is a GPU.", "programs": ["dft", "dft", "PET-MAD-S 1.6.0", "dft-python", "simple-dftd3 1.7"], "r²SCAN+rVV10": {"core_hours": 1745.46, "card_hours": 0.13}, "rev-vdW-DF2": {"core_hours": 152.08}, "optB88-vdW": {"core_hours": 140.89}, "HSE06-D3(BJ)": {"core_hours": 7.39, "card_hours": 0.11}, "ωB97M-V": {"core_hours": 21.68, "card_hours": 0.26}, "searches, and other runs": {"core_hours": 566.5, "card_hours": 0.27}}}